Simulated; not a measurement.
{"formula": "MnFeCoGa", "space_group": "Pmmm", "property": "relaxed structure and formation energy", "method": {"name": "r²SCAN", "program": "dft", "known_error": "On magnetic metals in our tests, it missed measured formation enthalpies by 0.08 eV per atom and volumes by 2% on average. Its competing phases and elements may have used any of our builds. Put on one zero, their energies agreed within 0.13 meV per atom in nine of ten, but about one magnetic run in fifty ended in another state."}, "notes": ["A learned potential took the relaxation's first steps, and DFT finished it. No distortion of lower symmetry was looked for, except any that an order of spins or orbitals brings, so the crystal may be unstable against one.", "The hull is built from a list of measured and predicted phases of these elements, in the same method. Most of those were relaxed by a learned potential and then loosely by DFT, which in a few left the potential's cell as it was.", "In our tests the cohesive energies of 22 transition metals missed by 0.4 eV per atom on average, and a compound carries its elements' errors in proportion.", "The states at the Fermi level are averaged over about 0.1 eV.", "r²SCAN puts the magnetic metals Cr, Fe and Co too low in energy beside many of their compounds, so one that has been made can seem unstable, most of all where that element is among its competing phases. In our tests, the formation energies of CoSb, Co₂P, Zr₂Co, HfCo₂, FeGe, FeSi and Cr₃Si lay about 0.1 to 0.2 eV per atom above measured ones, but those of Pt's alloys with Cr or Fe (CrPt₃, FePt, FePt₃ and Fe₃Pt) lay about as far below.", "r²SCAN can give a metal moments that are too large, or that the real one lacks, and can choose the wrong order."], "values": {"formation_energy_eV_per_atom": -0.178, "energy_above_hull_meV_per_atom": 57, "cohesive_energy_eV_per_atom": 4.04, "band_gap_eV": 0.0, "states_at_fermi_level_per_eV_per_atom": 0.49, "unenhanced_sommerfeld_coefficient_mJ_per_K2_per_mol_of_atoms": 1.16, "density_g_per_cm3": 8.01, "volume_Å3_per_atom": 12.4, "magnetic_order": "ferromagnetic", "kind_of_order_is_decided_in_this_method": true, "net_moment_μB_per_formula_unit": 7.38, "dimensions_of_bonding": 3, "is_polar": false, "nearest_neighbours_Å": {"Fe–Ga": 2.57, "Mn–Co": 2.57}, "neighbours": {"Mn": "4 Co at 2.57 Å, 4 Ga at 2.57 Å and 4 Fe at 2.67 Å [cuboctahedron]", "Fe": "4 Ga at 2.57 Å, 4 Co at 2.57 Å and 4 Mn at 2.67 Å [cuboctahedron]", "Co": "4 Mn at 2.57 Å, 4 Fe at 2.57 Å and 4 Ga at 2.67 Å [cuboctahedron]", "Ga": "4 Fe at 2.57 Å, 4 Mn at 2.57 Å and 4 Co at 2.67 Å [cuboctahedron]"}, "shortest_distances_of_other_pairs_Å": {"Mn–Mn": 3.49, "Fe–Fe": 3.49, "Co–Co": 3.49, "Ga–Ga": 3.49}, "lowest_mixture_of_other_formulas": [{"formula": "Mn2CoGa", "space_group": "Cmcm", "share_of_atoms": 0.4, "formation_energy_eV_per_atom": -0.277, "structure_is_from": "our own calculations"}, {"formula": "Fe2Co3Ga", "space_group": "P-3m1", "share_of_atoms": 0.3, "formation_energy_eV_per_atom": -0.25, "structure_is_from": "Alexandria"}, {"formula": "Fe3Ga", "space_group": "Pm-3m", "share_of_atoms": 0.2, "formation_energy_eV_per_atom": -0.126, "structure_is_from": "the Materials Project"}, {"formula": "MnGa", "space_group": "P4/mmm", "share_of_atoms": 0.1, "formation_energy_eV_per_atom": -0.236, "structure_is_from": "the Materials Project"}], "energy_above_that_mixture_meV_per_atom": 57}, "measured": ["Measured on CoFeMnGa (F-43m): saturation moment per atom 0.8025 μB (5 K, SQUID magnetometry).", "Measured on CoFeMnGa (F-43m): saturation moment per atom 0.8 μB (5 K, SQUID magnetometry)."], "structure": {"cell": {"a": 3.774, "b": 3.768, "c": 3.489}, "sites": [["Mn", "1a", 0, 0, 0], ["Fe", "1f", 0.5, 0.5, 0], ["Co", "1g", 0, 0.5, 0.5], ["Ga", "1d", 0.5, 0, 0.5]], "relaxed_in": "r²SCAN", "before_relaxation": {"source": "a calculated one from the Alexandria database", "space_group": "Pmmm", "cell": {"a": 3.603, "b": 3.674, "c": 3.707}, "sites": [["Mn", "1a", 0, 0, 0], ["Fe", "1f", 0.5, 0.5, 0], ["Co", "1g", 0, 0.5, 0.5], ["Ga", "1d", 0.5, 0, 0.5]]}}, "notes_on_the_results": {"notes": ["The formation energy is relative to antiferromagnetic δ-Mn (lower in r²SCAN than its usual form), ferromagnetic bcc Fe, ferromagnetic fcc Co (lower in r²SCAN than its usual form) and α-Ga.", "Another structure of this formula, one from the Materials Project in space group F-43m, lies 105 meV per atom above the crystal."]}, "run_times": {"relaxation_and_ground_state": ["The learned potential PET-OMat, first guess at the structure, which DFT may not use (4 atoms): 9 s on 4 vCPUs (AMD EPYC).", "r²SCAN single point, 14 runs (spin-polarised): from 9 s (4 atoms, 200 k-points) to 28 s (8 atoms, 448 k-points, light settings) on 4 vCPUs (Intel Xeon), summing to 4.9 min.", "r²SCAN single point, 5 runs (8 atoms, spin-polarised): from 11 s to 18 s (both of those: 448 k-points, light settings) on 16 vCPUs (Intel Xeon), summing to 76 s.", "r²SCAN relaxation (4 atoms, 700 k-points, spin-polarised, 7 steps): 33 s on 4 vCPUs (Intel Xeon).", "r²SCAN relaxation, 4 runs (spin-polarised): from 8 s (4 atoms, 700 k-points, 9 steps) to 15 s (4 atoms, 4,312 k-points, 5 steps) on 16 vCPUs, summing to 42 s.", "r²SCAN single point with band energies (4 atoms, 4,312 k-points, bands at 660 k-points, spin-polarised): 16 s on 16 vCPUs (Intel Xeon).", "Together these used 58 vCPU-minutes."]}}